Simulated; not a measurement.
{"series": "SiICH3* → SiCH3* + I*, on the clean faces of conductors", "what_changes": "the face", "about": "These values are gathered from the members' own records, and the series may have further members that aren't given here. A pair of members is compared in the methods that have both. The methods disagree on it if two put it in opposite orders, each by more than any stated margin, and it's otherwise too close to tell if one is within that margin. Signs are counted likewise. A percentage is null where the mean size is within the margin. Agreement between methods doesn't show that they're right.", "quantities": [{"quantity": "the reaction's energy, in eV", "methods_and_checks": ["Plane-wave PAW DFT. rev-vdW-DF2 made the structures and vibrations, from starts that learned potentials proposed, and r²SCAN+rVV10, optB88-vdW and RPBE are single points on those structures. optB88-vdW is close kin to rev-vdW-DF2, so their agreement shows little, and RPBE has no dispersion, so it binds large fragments too weakly. A star marks what is adsorbed. Each fragment is alone in its cell on a clean face, where a film that grows is crowded and rough. Energies are electronic, with no zero-point energy unless they say so. Against 9 binding energies of H, O and small molecules on Ru, Rh and Ir, derived from measurements, the mean absolute error was 0.33 eV (29% of the mean size) in rev-vdW-DF2, 0.49 (43%) in r²SCAN+rVV10, 0.33 (29%) in optB88-vdW and 0.29 (25%) in RPBE. In rev-vdW-DF2, all of them were too strong. RPBE's error is mostly that of NH₃ and two alkanes, which it binds too weakly or not at all. In rev-vdW-DF2, 7 differences between them of over 0.2 eV (0.61 on average) were 25% off, and 100% had the right sign. So rev-vdW-DF2 missed our pass mark (0.2 eV and 25%, with differences under 50% off and 85% right in sign). Trends between faces are barely tested. No measured case had a halogen, a precursor or a large ligand, or was on Mo or a compound."], "members": [{"member": "C49-TiSi₂(021)", "rev-vdW-DF2": -0.79, "r²SCAN+rVV10": -0.83, "optB88-vdW": -0.67, "RPBE": -0.64}, {"member": "C54-TiSi₂(111)", "rev-vdW-DF2": -0.14, "r²SCAN+rVV10": -0.07, "optB88-vdW": -0.04, "RPBE": -0.03}, {"member": "C54-TiSi₂(131)", "rev-vdW-DF2": -0.92, "r²SCAN+rVV10": -1.07, "optB88-vdW": -0.88, "RPBE": -1.0}, {"member": "Cu(111)", "rev-vdW-DF2": -2.41, "r²SCAN+rVV10": -2.92, "optB88-vdW": -2.26, "RPBE": -2.28}, {"member": "HfSi(210)", "rev-vdW-DF2": 0.18, "r²SCAN+rVV10": 0.16, "optB88-vdW": 0.19, "RPBE": 0.16}, {"member": "Mo₃Si(110)", "rev-vdW-DF2": -0.16, "r²SCAN+rVV10": -0.22, "optB88-vdW": -0.12, "RPBE": -0.21}, {"member": "Mo₅Si₃(110)", "rev-vdW-DF2": -0.68, "r²SCAN+rVV10": -0.74, "optB88-vdW": -0.62, "RPBE": -0.58}, {"member": "NbSi₂(10-12)", "rev-vdW-DF2": -0.98, "r²SCAN+rVV10": -1.05, "optB88-vdW": -0.93, "RPBE": -0.98}, {"member": "PtSi(011)", "rev-vdW-DF2": -0.41, "r²SCAN+rVV10": -0.4, "optB88-vdW": -0.42, "RPBE": -0.4}, {"member": "TaSi₂(10-12)", "note": "I* moves an atom of the slab by 1.39 Å, so it doesn't simply lie on the face as that was cut.", "rev-vdW-DF2": -0.97, "r²SCAN+rVV10": -1.07, "optB88-vdW": -0.88, "RPBE": -0.75}, {"member": "TiSi(210)", "rev-vdW-DF2": 0.13, "r²SCAN+rVV10": 0.2, "optB88-vdW": 0.18, "RPBE": 0.38}, {"member": "Ti₅Si₃(0001)", "note": "SiICH3* has no spin in r²SCAN+rVV10, which would make the slab a stronger magnet. Its energy includes rev-vdW-DF2's change with spin less the clean slab's, of -0.01 eV. SiICH3* had the program's warning on its electronic state: unconfirmed state. SiCH3* has no spin in r²SCAN+rVV10, which would make the slab a stronger magnet. Its energy includes rev-vdW-DF2's change with spin less the clean slab's, of -0.01 eV. SiCH3* had the program's warning on its electronic state: unconfirmed state. I* has no spin in r²SCAN+rVV10, which would make the slab a stronger magnet. Its energy includes rev-vdW-DF2's change with spin less the clean slab's, of -0.03 eV. I* had the program's warning on its electronic state: unconfirmed state.", "rev-vdW-DF2": -1.13, "r²SCAN+rVV10": -1.19, "optB88-vdW": -1.07, "RPBE": -0.96}, {"member": "ZrSi₂(021)", "rev-vdW-DF2": -0.92, "r²SCAN+rVV10": -0.98, "optB88-vdW": -0.82, "RPBE": -0.84}, {"member": "hexagonal MoSi₂(10-11)", "note": "I* moves an atom of the slab by 0.85 Å, so it doesn't simply lie on the face as that was cut.", "rev-vdW-DF2": -0.59, "r²SCAN+rVV10": -0.71, "optB88-vdW": -0.49, "RPBE": -0.57}, {"member": "tetragonal MoSi₂(110)", "rev-vdW-DF2": -0.46, "r²SCAN+rVV10": -0.59, "optB88-vdW": -0.47, "RPBE": -0.59}, {"member": "tetragonal MoSi₂(112)", "note": "SiCH3* moves distant atoms of the slab by up to 0.42 Å, so its energy may include a change of the face itself.", "rev-vdW-DF2": -0.31, "r²SCAN+rVV10": -0.39, "optB88-vdW": -0.23, "RPBE": -0.43}, {"member": "tetragonal WSi₂(112)", "rev-vdW-DF2": -0.28, "r²SCAN+rVV10": -0.34, "optB88-vdW": -0.28, "RPBE": -0.42}], "agreement": {"margin": 0.05, "all methods but RPBE": {"on_each_member's_sign": {"agree": 16, "disagree": 0, "too_close_to_tell": 1}, "on_each_pair's_order": {"agree": 123, "disagree": 0, "too_close_to_tell": 13}}, "all methods": {"on_each_member's_sign": {"agree": 16, "disagree": 0, "too_close_to_tell": 1}, "on_each_pair's_order": {"agree": 118, "disagree": 1, "too_close_to_tell": 17}}, "r²SCAN+rVV10 against rev-vdW-DF2": {"on_each_member's_sign": {"agree": 17, "disagree": 0}, "on_each_pair's_order": {"agree": 125, "disagree": 0, "too_close_to_tell": 11}, "mean_difference": -0.0806, "mean_absolute_difference_as_percent_of_the_mean_size": 14.6, "mean_absolute_difference_in_changes_between_members_as_percent_of_their_mean_size": 17.8}, "optB88-vdW against rev-vdW-DF2": {"on_each_member's_sign": {"agree": 16, "disagree": 0, "too_close_to_tell": 1}, "on_each_pair's_order": {"agree": 125, "disagree": 0, "too_close_to_tell": 11}, "mean_difference": 0.0606, "mean_absolute_difference_as_percent_of_the_mean_size": 9.3, "mean_absolute_difference_in_changes_between_members_as_percent_of_their_mean_size": 8.4}, "RPBE against rev-vdW-DF2": {"on_each_member's_sign": {"agree": 16, "disagree": 0, "too_close_to_tell": 1}, "on_each_pair's_order": {"agree": 119, "disagree": 0, "too_close_to_tell": 17}, "mean_difference": 0.0412, "mean_absolute_difference_as_percent_of_the_mean_size": 15.5, "mean_absolute_difference_in_changes_between_members_as_percent_of_their_mean_size": 22.4}}}, {"quantity": "the barrier, as the rise from the reactants to the highest of them, the top and the products, in eV", "methods_and_checks": ["Plane-wave PAW DFT. rev-vdW-DF2 made the structures and vibrations, from starts that learned potentials proposed, and r²SCAN+rVV10, optB88-vdW and RPBE are single points on those structures. optB88-vdW is close kin to rev-vdW-DF2, so their agreement shows little, and RPBE has no dispersion, so it binds large fragments too weakly. A star marks what is adsorbed. Each fragment is alone in its cell on a clean face, where a film that grows is crowded and rough. Energies are electronic, with no zero-point energy unless they say so. Against 15 barriers of small molecules on Ru, Rh, Ir and NiAl, derived from measurements (three are those of functionals that match molecular beams, one of them RPBE), the mean absolute error was 0.41 eV (46% of the mean size) in rev-vdW-DF2, 0.50 (55%) in r²SCAN+rVV10, 0.35 (39%) in optB88-vdW and 0.16 (18%) in RPBE. On average rev-vdW-DF2 put the 7 from the gas 0.56 eV (77%) too low, the 5 splittings on the surface 0.29 eV (31%) too low and the 3 recombinations 0.28 eV (22%) too high. In rev-vdW-DF2, 29 differences between them of over 0.2 eV (0.87 on average) were 58% off, and 86% had the right sign. So rev-vdW-DF2 missed our pass mark (0.2 eV and 25%, with differences under 50% off and 85% right in sign). RPBE met it. Trends between faces are barely tested. No measured case had a halogen, a precursor or a large ligand, or was on Mo or a silicide."]}]}